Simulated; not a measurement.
{"formula": "C8H7N3O3", "space_group": "Cc", "property": "relaxed structure and formation energy", "method": {"name": "r²SCAN+rVV10", "program": "dft", "known_error": "On molecular and organic crystals with hydrogen in our tests, none with a Hubbard U, it put 14 formation energies 0.1 eV per atom below their measured enthalpies, and made volumes 5% too small, on average. Its competing phases and elements may have used any of our builds. Put on one zero, their energies agreed within 0.13 meV per atom in nine of ten, but about one magnetic run in fifty ended in another state."}, "notes": ["The hull is built from a list of measured and predicted phases of these elements, in the same method. Most of those were relaxed by a learned potential and then loosely by DFT, which in a few left the potential's cell as it was.", "The formation energy leaves out zero-point energy, which matters with so much hydrogen, and in our tests those of compounds rich in N–H bonds lay 0.06 to 0.19 eV per atom below their measured enthalpies.", "The cohesive energy is relative to free atoms, and not to free molecules.", "An organic compound can lie far above the hull and still keep, since its bonds change only over high barriers.", "The groups are judged by their atoms' distances, and leave out bonds to metals.", "A label such as C1 counts that element's sites, in the structure's order.", "The formation energy is relative to graphite, H₂ molecules, O₂ molecules and N₂ molecules.", "Our list of phases has no other structure of this formula, so none was compared."], "caution": "Some of these results are doubtful; see the notes after them.", "structure": {"cell": {"a": 7.368, "b": 19.286, "c": 5.991, "beta": 107.35}, "sites": [["C", "4a", 0, 0.056, 0], ["C", "4a", 0.0535, 0.1218, 0.6772], ["C", "4a", 0.1192, 0.0879, 0.8899], ["C", "4a", 0.2338, 0.4082, 0.1762], ["C", "4a", 0.3057, 0.4418, 0.3888], ["C", "4a", 0.3123, 0.274, 0.5698], ["C", "4a", 0.3574, 0.376, 0.0708], ["C", "4a", 0.4446, 0.2399, 0.4738], ["H", "4a", 0.0585, 0.0314, 0.168], ["H", "4a", 0.0956, 0.2497, 0.069], ["H", "4a", 0.0819, 0.4069, 0.0904], ["H", "4a", 0.151, 0.1453, 0.5961], ["H", "4a", 0.1331, 0.3366, 0.797], ["H", "4a", 0.1592, 0.2695, 0.4899], ["H", "4a", 0.2082, 0.4655, 0.47], ["O", "4a", 0.3856, 0.0481, 0.1745], ["O", "4a", 0.4001, 0.2016, 0.3006], ["O", "4a", 0.4265, 0.1188, 0.9134], ["N", "4a", 0.2794, 0.3416, 0.8602], ["N", "4a", 0.3246, 0.0847, 0.0004], ["N", "4a", 0.39, 0.3093, 0.76]], "relaxed_in": "r²SCAN+rVV10", "before_relaxation": {"source": "a measured one from the Crystallography Open Database", "space_group": "Cc", "cell": {"a": 7.474, "b": 19.771, "c": 6.026, "beta": 107.08}, "sites": [["C", "4a", 0, 0.0564, 0], ["C", "4a", 0.0535, 0.1215, 0.6819], ["C", "4a", 0.1165, 0.0882, 0.8912], ["C", "4a", 0.2388, 0.4086, 0.1792], ["C", "4a", 0.3083, 0.442, 0.3883], ["C", "4a", 0.3172, 0.2757, 0.5793], ["C", "4a", 0.3601, 0.3766, 0.0756], ["C", "4a", 0.4463, 0.241, 0.481], ["H", "4a", 0.049, 0.0344, 0.1454], ["H", "4a", 0.0763, 0.2531, 0.0552], ["H", "4a", 0.1077, 0.4076, 0.1055], ["H", "4a", 0.1382, 0.1424, 0.6124], ["H", "4a", 0.1618, 0.3393, 0.8014], ["H", "4a", 0.1854, 0.274, 0.5111], ["H", "4a", 0.2246, 0.464, 0.4566], ["O", "4a", 0.3796, 0.0512, 0.1785], ["O", "4a", 0.4006, 0.2046, 0.3093], ["O", "4a", 0.4213, 0.1191, 0.9167], ["N", "4a", 0.2838, 0.3432, 0.8649], ["N", "4a", 0.3201, 0.086, 0.0036], ["N", "4a", 0.3949, 0.3093, 0.7672]]}}, "values": {"formation_energy_eV_per_atom": -0.085, "energy_above_hull_meV_per_atom": 434, "cohesive_energy_eV_per_atom": 4.89, "band_gap_eV": 1.96, "gap_is_direct": false, "least_direct_gap_eV": 2.0, "density_g_per_cm3": 1.58, "volume_Å3_per_atom": 9.67, "magnetic_order": "none", "covalent_groups_of_non_metals_per_formula_unit": {"C8H7N3O3": 1}, "dimensions_of_bonding": 0, "is_polar": true, "nearest_neighbours_Å": {"H–N": 1.04, "C–H": 1.08, "O–N": 1.23, "C–O": 1.24, "C–N": 1.3, "C–C": 1.39}, "neighbours": {"C1, C2, C4 and C5": "1 H at 1.08 Å and 2 C at 1.39 to 1.40 Å (C–C–C 118 to 121°)", "C3 and C7": "2 C at 1.39 to 1.40 Å and 1 N at 1.39 to 1.46 Å", "C6": "1 H at 1.09 Å, 1 N at 1.30 Å and 1 C at 1.43 Å (N–C–C 115°)", "C8": "1 H at 1.11 Å, 1 O at 1.24 Å and 1 C at 1.43 Å (O–C–C 125°)", "H1, H2, H3, H4, H6 and H7": "1 C at 1.08 to 1.11 Å", "H5": "1 N at 1.04 Å, facing 1 O at 1.87 Å (N–H···O 153°)", "O1 and O3": "1 N at 1.23 Å", "O2": "1 C at 1.24 Å", "N1": "1 H at 1.04 Å, 1 N at 1.30 Å and 1 C at 1.39 Å (N–N–C 120°)", "N2": "2 O at 1.23 Å (124° apart) and 1 C at 1.46 Å", "N3": "1 C at 1.30 Å and 1 N at 1.30 Å (C–N–N 119°)"}, "lowest_mixture_of_other_formulas": [{"formula": "NH4CH2O2N", "space_group": "Ibam", "share_of_atoms": 0.393, "formation_energy_eV_per_atom": -0.731, "structure_is_from": "the Materials Project"}, {"formula": "C", "share_of_atoms": 0.321}, {"formula": "NH4HCO3", "space_group": "Pccn", "share_of_atoms": 0.238, "formation_energy_eV_per_atom": -0.965, "structure_is_from": "the Materials Project"}, {"formula": "N2", "space_group": "P4_2/mnm", "share_of_atoms": 0.048, "formation_energy_eV_per_atom": -0.047, "structure_is_from": "the Materials Project"}], "energy_above_that_mixture_meV_per_atom": 434}, "measured": ["Measured at 120 K: a = 7.474 Å, b = 19.771 Å, c = 6.026 Å and β = 107.08° (Low et al., Acta Crystallographica E, 2006; COD 2208943). The relaxed volume is 4.5% smaller. In the measured cell, the relaxed fractional coordinates put every atom but H within 0.08 Å of its measured place, and every H within 0.22 Å. A measured place of H is often rough, above all where it was found with X-rays, which hardly see H and put it too near the atom that it is bonded to.", "Measured: volume 10.13 Å³/atom (120 K, diffraction)."], "notes_on_the_results": {"notes": ["DFT reaches this structure both by itself and after a learned potential has taken the relaxation's first steps. No distortion of lower symmetry was looked for, except any that an order of spins or orbitals brings, so the crystal may be unstable against one.", "The strongest bonds, judged by their lengths, form separate C₈H₇O₃N₃ groups, and the shortest contact between those is H–O at 1.87 Å. Between atoms other than H it is O–N at 2.83 Å.", "No moments survive from a start with parallel spins.", "The band gap is indirect, from the zone-boundary point k = (0, 1, 0) to a point near k = (0.36, 0, −0.47). The least direct gap lies at the zone-boundary point k = (0, 1, 0). Here k is in the reciprocal axes of the conventional cell.", "In our tests on crystals of molecules, so narrow a gap in r²SCAN+rVV10 was typically 25 to 40% narrower than HSE06's, which may itself be too narrow."]}, "run_times": {"relaxation_and_ground_state": ["The learned potential PET-MAD, first guess at the structure, which DFT may not use (42 atoms): 26 s on 4 vCPUs (AMD EPYC).", "r²SCAN+rVV10 single point, 2 runs (42 atoms, 24 k-points, spin-polarised): 12 to 13 s each on 16 vCPUs (AMD EPYC).", "r²SCAN+rVV10 relaxation, 3 runs (42 atoms): from 18 s (15 k-points, 11 steps) to 29 s (24 k-points, 13 steps) on 16 vCPUs (AMD EPYC), summing to 66 s.", "r²SCAN+rVV10 single point with band energies, 2 runs (42 atoms, 24 k-points): 15 s (bands at 32 k-points) and 24 s (bands at 84 k-points) on 16 vCPUs (AMD EPYC).", "Together these used 36 vCPU-minutes."]}}